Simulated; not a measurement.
{"formula": "MgSnAsP", "space_group": "I2_12_12_1", "property": "point defect", "of": {"defect": "Sn vacancy"}, "method": {"name": "r²SCAN+rVV10 supercell at one k-point, searched from several starting structures in PBEsol, corrected for its size, and set against HSE06's band edges", "program": "VASP 6.6.1, with our DFT code for the band edges and the permittivity, and pydefect 0.10.1 for the correction", "known_error": "This sort of defect wasn't checked systematically, but donors' levels deeper than 0.1 eV were 0.4 eV from measured ones on average, and anion vacancies' 0.6 eV; formation energies were 0.5 eV off for Schottky and Frenkel pairs, nearly all in halides, and a like calculation of neutral oxygen vacancies was 0.8 eV off."}, "notes": ["Charges from +2 to −4 were calculated, in a supercell of 48 atoms whose images lie 11.1 Å apart. There, at one mean-value k-point, away from Γ, VASP relaxed 50 defect structures with PBEsol, and then, with r²SCAN+rVV10, the best at each charge that the defect held. A relaxation stops, often at its first step in the second functional, once it is predicted to gain under 4 meV more in the first or 8 meV in the second, and that gain is counted. One that runs out of steps may have up to 50 meV left. The size correction (after Kumagai and Oba) uses a static permittivity of 10.9 to 11.8 by axis.", "The remaining notes are on the crystal's structure and ground state.", "The gap in r²SCAN+rVV10 is typically 20 to 30% too narrow, by our tests."], "caution": "Some of these results are doubtful; see the notes after them.", "structure": {"cell": {"a": 5.934, "b": 6.011, "c": 11.674}, "sites": [["Mg", "4c", 0, 0.25, 0.1169], ["Sn", "4c", 0, 0.25, 0.6235], ["As", "4a", 0.7562, 0, 0.25], ["P", "4b", 0.25, 0.9916, 0]], "relaxed_in": "r²SCAN+rVV10", "starting_structure": "a calculated one from the Open Quantum Materials Database"}, "values": {"host_band_gap_eV": 1.71, "stable_charges": [2, 1, 0], "further_charges_may_be_stable": true, "transition_levels": [{"charges": "+2/+1", "above_valence_band_eV": 0.22, "below_conduction_band_eV": 1.49}, {"charges": "+1/0", "above_valence_band_eV": 0.34, "below_conduction_band_eV": 1.37}], "formation_energy_with_fermi_level_at_valence_band_top_eV": {"+2": 1.52, "+1": 1.74, "0": 2.09, "-1": 3.98, "-2": 5.7, "-3": 7.92, "-4": 9.77}, "formation_energy_with_fermi_level_in_mid_gap_eV": 2.09, "growth_for_these_energies": {"favours_the_defect": "most", "chemical_potentials_from_elements_at_0_K_eV": {"Sn": -0.02}, "in_equilibrium_with": ["solid Sn₄As₃ from the Materials Project", "solid Mg₃P₂ from the Materials Project", "solid MgP₄ from the Materials Project", "solid MgSnAs₂ from the Materials Project"]}, "unpaired_electrons": {"+2": 0, "+1": 1, "0": 0}, "capture_of_a_carrier": {"charge_before": 1, "captures": "electron", "zero_phonon_line_eV": 1.37, "relaxation_energy_eV": 0.46, "mean_phonon_energy_meV": 20, "huang_rhys_factor": 23.4, "classical_barrier_to_nonradiative_capture_eV": 0.44, "emission_peak_if_radiative_eV": 0.9, "emission_width_at_300_K_eV": 0.37}}, "ground_state": {"method": "r²SCAN+rVV10", "program": "our DFT code", "energy_above_hull_meV_per_atom": 3, "magnetic_order": "none"}, "notes_on_the_results": {"notes": ["Aligned by the mean electrostatic potential, HSE06's valence-band top lies 0.22 eV below r²SCAN+rVV10's, and its conduction-band bottom 0.11 eV above r²SCAN+rVV10's, whose gap is 1.38 eV with the supercell's settings. These values leave out spin–orbit coupling, which narrows the ground state's gap by 0.04 eV. Unless it is said below, a deep level stays put while those edges move, so its depth changes by that edge's shift.", "No negative state was found to be stable in the gap (though the crossing (0/−1) lies only 0.18 eV inside the conduction band).", "At a charge of 0, one As atom nearby moves 2.5 Å, into the empty site, and then has 2 P at 2.37 Å and 1 As at 2.50 Å. At a charge of +1, with one unpaired electron and 37% of the atoms' spin on one Sn, one As atom nearby moves 2.5 Å, into the empty site, and then has 2 P at 2.37 Å and 1 As at 2.49 Å. At a charge of +2, one As atom nearby moves 2.4 Å, into the empty site, and then has 2 P at 2.36 Å and 1 As at 2.48 Å.", "At a charge of −2 it or the atoms near it can rearrange, but the best such structure that was found misses being stable by 0.19 eV where it comes nearest: one As atom nearby moves 1.9 Å towards the site, and then has 1 P at 2.36 Å, 1 As at 2.51 Å and 1 Mg at 2.81 Å.", "These energies put the crystal 3 meV per atom above its competing phases of other formulas, which is within the functional's error, so it is taken as level with them, which narrows the chemical potentials' range or fixes them.", "At a charge of +1 the defect can capture an electron from the conduction-band bottom, which frees 1.37 eV. The atoms then move, by 5.3 amu^½ Å in mass-weighted distance, and give 0.46 eV to phonons, so the emission peaks at 0.90 eV. Of that relaxation, 0.04 eV is the correction for the cell's size, mostly for the ions' polarisation beyond it. The motion and its forces are only those within the cell. By the forces that set off that motion, the phonons' mean energy is 20 meV, and so the Huang–Rhys factor is 23. That makes the band 0.23 eV wide at half its height in the cold, and 0.37 eV at 300 K. The two states' parabolas cross 0.44 eV up, which is the classical barrier to capture without light. Any error in HSE06's gap passes into these energies. Stiff modes rule the phonons' mean energy, so the Huang–Rhys factor is a lower bound. In our tests in GaN, this method's emission peaks were 0.15 to 0.9 eV too low.", "At a charge of −2 or above, the vacancy's holes can bond the anions around it in many ways. So further starting structures brought those anions together, or moved one towards the empty site. The most promising new structures, if any, were also relaxed in r²SCAN+rVV10, and count where it finds them clearly lower. A still lower one isn't ruled out. That near the valence-band top, and at so high a charge, (+2/+1) may not lie in the gap at all, given the error of the correction for the cell's size. Not every starting structure settled in the search for a distortion that traps a hole at a charge of −2, so a lower state at a charge of −1 may have been missed.", "With the Fermi level at the conduction-band bottom, Mg on Sn's site and a distant vacancy of Mg together cost 1.5 eV less, so there this vacancy may turn into such a pair.", "The size correction reaches 3.5 eV, so the energy at a charge of −3 and −4 is less sure. The charge +1 is stable by only 0.06 eV, which is within this method's error, so it may not be stable at all. At a charge of 0, +1 and +2 it has in effect become As on Sn's site beside a vacancy of As. No barrier to that change was calculated, so a plain vacancy may persist, with other levels. Only the nearest neighbours are listed, so longer bonds may be left out."]}, "run_times": {"this_property": ["Our DFT code, r²SCAN single point, 2 runs (8 atoms): 4 s (48 k-points) and 14 s (200 k-points) on 4 vCPUs.", "Our DFT code, r²SCAN single point with band energies, 3 runs (8 atoms): from 5 s (5×5×5 k-mesh, bands at 4 k-points) to 22 s (48 k-points, bands at 76 k-points) on 4 vCPUs, summing to 41 s.", "Our DFT code, HSE06 single point with band energies (8 atoms, 75 k-points, bands at 3 k-points): 69 s on 16 vCPUs (AMD EPYC).", "Our DFT code, r²SCAN DFPT Γ-point phonons, permittivity and Born charges with their ground state (8 atoms, 135 k-points, 540-point k-mesh for the density and further k-points of its own for the field's response): 82 s on 16 vCPUs (AMD EPYC).", "pydefect, finite-size charge corrections, 46 runs: 1 to 4 s each on 4 vCPUs, summing to 1.8 min.", "Its runs, timed or not, include those on the perfect crystal, and any on an element, but not those behind its hull of competing phases."]}}